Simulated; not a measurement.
{"formula": "Ba4FePu3O12", "space_group": "P-1", "property": "magnetic ordering temperature, exchange couplings and magnons", "method": {"name": "r²SCAN+U (U = 2.5 eV on Fe and 1 eV on Pu) fit to collinear orders' energies, with a classical Monte Carlo", "program": "The DFT code and UppASD 6.0.2", "known_error": "On oxides and fluorides with a U it was mostly too low, and came within a quarter of the measured ordering temperature for 7 of 9 in our first test but only 1 of 11 in a second, where it gave 0.1 to 2 times the measured one, and it was far too high for a ferromagnetic iodide."}, "notes": ["These values belong to the calculated collinear order, which may well not be the real one, and another order would have others.", "The couplings are from the energies of collinear orders, with the relaxed crystal held. 24 runs were made, in cells of up to 40 atoms. The k-meshes have 16 to 27 points.", "The Curie–Weiss temperature is much rougher than an ordering temperature, and can have the wrong sign where couplings compete.", "With a U the couplings and magnons may still be too strong. Classical spins order too low, which can hide that in the temperature.", "An element's sites are numbered as they come in the structure.", "The remaining notes are on the crystal's structure and ground state.", "The crystal's structure is within 0.1 Å of space group C2/m.", "In our tests on oxides, the gap in r²SCAN with a U missed measured ones by 0.5 eV on average, and was about as often too wide as too narrow.", "r²SCAN+U can choose the wrong magnetic order, or give one to a crystal that really has none.", "With a U, an order of the d orbitals can distort a crystal far more than it really does."], "caution": "The crystal's structure or ground state is in some doubt; see the notes after the results.", "values": {"curie_temperature_K": null}, "structure": {"cell": {"a": 7.426, "b": 7.441, "c": 7.451, "alpha": 109.72, "beta": 109.88, "gamma": 108.7}, "sites": [["Ba", "1a", 0, 0, 0], ["Ba", "1e", 0.5, 0.5, 0], ["Ba", "1f", 0.5, 0, 0.5], ["Ba", "1g", 0, 0.5, 0.5], ["Fe", "1b", 0, 0, 0.5], ["Pu", "1c", 0, 0.5, 0], ["Pu", "1d", 0.5, 0, 0], ["Pu", "1h", 0.5, 0.5, 0.5], ["O", "2i", 0.0288, 0.2513, 0.7834], ["O", "2i", 0.237, 0.9679, 0.7085], ["O", "2i", 0.2418, 0.5367, 0.2838], ["O", "2i", 0.2445, 0.2426, 0.5015], ["O", "2i", 0.2505, 0.7434, 0.0016], ["O", "2i", 0.4585, 0.251, 0.2075]], "relaxed_in": "r²SCAN+U (U = 2.5 eV on Fe and 1 eV on Pu)", "starting_structure": "a calculated one from the Alexandria database"}, "ground_state": {"method": "r²SCAN+U", "program": "dft", "energy_above_hull_meV_per_atom": 48, "magnetic_order": "ferrimagnetic", "kind_of_order_is_decided_in_this_method": false}, "notes_on_the_results": {"notes": ["Because of the f moments of Pu, none of the figures below is given as a value.", "They are fitted to E = −Σ J e·e over pairs of unit vectors, so a positive J favours parallel spins. There are 16 couplings, out to 6.1 Å, which take in those of longer bonds. Of the couplings, 10 are too small to tell from none, and taken as none. The fit has no separate term for 2 bonds within that reach, the shortest at 6.10 Å, so their couplings are either missing or taken in by others. The fit misses the energies by 0.45 meV per spin, where those energies span 28 meV per spin. With only 7 of the couplings it misses by 0.52, so the others may be standing in for something else, and the results are rough. The spins are Fe 5.0, Pu3 4.0, Pu1 3.0 and Pu2 4.0 μB, by the orders' net moments. Spin–orbit coupling is left out, and the functional describes the f moments of Pu badly, so what follows may be far from the truth.", "The chief couplings in meV, each with the first atom's number of such neighbours and how their spins lie: Pu3–Pu1 +5.7 (2 at 4.27 Å, parallel), −0.5 (2 at 6.09 Å, parallel); Fe–Pu1 +17.5 (2 at 4.29 Å, parallel); Pu3–Pu2 −2.8 (2 at 4.29 Å, opposed); Fe–Pu3 +2.5 (2 at 4.33 Å, parallel), −0.47 (2 at 6.04 Å, parallel).", "All of one atom's couplings add up to: Fe +39.1, Pu3 +20.1, Pu1 +45.3, Pu2 +5.67 meV. In such a sum each counts as positive where it favours this order. In the model, parallel spins lie 2.8 meV per spin above this order, with the structure held.", "In the model this order is stable against every small turn, so no spiral, canting or other order lies lower.", "In a classical Monte Carlo (UppASD) it orders at 62 K, against 146 K in mean field. The Curie–Weiss temperature is +75 K for these classical spins. In a ferrimagnet the Curie–Weiss temperature describes only the susceptibility far above the transition, and says little about the transition itself.", "Magnons, by UppASD's linear spin-wave theory without anisotropy: their band is 44 meV wide, and the stiffness D of ħω = Dq² is 53 meV Å², the geometric mean of three principal values that run from 19 to 180. That is an exchange stiffness A of 0.54 pJ/m.", "With the same couplings, quantum spins that all had one S would have mean-field and Curie–Weiss temperatures (S + 1)/S times as large as these classical ones. But the model's moments differ in size, and if the real spins do too, no such factor holds.", "The remaining notes are on the crystal's structure and ground state.", "The crystal's relaxation began in space group Im-3m with 20 atoms in the primitive cell, and didn't keep that symmetry.", "The ground state's moments on plutonium are the spins alone, without the orbital moments that spin–orbit coupling brings. The real moments on plutonium, and their order, may be quite different, or they may vanish.", "The magnetic order is undecided, since the lowest states are too close to rank with confidence."]}, "run_times": {"this_property": ["r²SCAN+U single point, 24 runs (spin-polarised): from 47 s (20 atoms, 3×3×3 k-mesh) to 12 min (40 atoms, 16 k-points) on 16 vCPUs, summing to 77 min.", "UppASD, classical Heisenberg Monte Carlo temperature scan with the model's ground state and spin waves (4 spins and 12 couplings per cell, supercells of some thousands of spins): 25 s on 16 vCPUs (AMD EPYC).", "Together these used 21 vCPU-hours."]}}